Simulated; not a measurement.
{"formula": "C12H6Br4", "space_group": "C2/c", "property": "effective masses", "method": {"name": "r²SCAN+rVV10 without spin–orbit coupling or phonons, as the bare bands' conductivity masses, averaged over each edge's carriers at 300 K", "program": "The DFT code and BoltzTraP2 26.3.1"}, "notes": ["A carrier's mass is the harmonic mean over directions.", "The distance to the next band is the least at one k-point, among the states within 0.1 eV of the edge.", "Coordinates of k are in the reciprocal axes of the conventional cell.", "The remaining notes are on the crystal's structure and ground state.", "In a crystal of molecules, the gap in r²SCAN+rVV10 was typically 35 to 45% narrower than by G₀W₀ in our tests."], "caution": "Some of these results are doubtful; see the notes after them.", "values": {"electron_mass_mₑ": 1.8, "electron_masses_by_direction_mₑ": {"along c": 0.87, "along b": 2.0, "normal to the bc plane": 39}, "electron_density_of_states_mass_mₑ": 3.4, "effective_density_of_conduction_states_at_300_K_per_cm3": 1.5e+20, "conduction_bottom_at": "near k = (0, 0.54, 0)", "distance_to_the_next_conduction_band_eV": 0.28, "hole_mass_mₑ": 10, "hole_masses_by_direction_mₑ": {"at 9° from c": 7.6, "along b": 8.0, "at 9° from the normal to the bc plane": 34}, "hole_density_of_states_mass_mₑ": 10, "effective_density_of_valence_states_at_300_K_per_cm3": 8.3e+20, "valence_top_at": "zone-boundary point k = (0.5, 0.5, 0)", "distance_to_the_next_valence_band_eV": 0.0}, "structure": {"cell": {"a": 16.639, "b": 7.196, "c": 11.096, "beta": 110.9}, "sites": [["C", "8f", 0.0073, 0.2175, 0.3195], ["C", "8f", 0.0339, 0.2274, 0.584], ["C", "8f", 0.0449, 0.2753, 0.008], ["C", "8f", 0.059, 0.2722, 0.1387], ["C", "8f", 0.0871, 0.1666, 0.4101], ["C", "8f", 0.0987, 0.1738, 0.5399], ["H", "8f", 0.0451, 0.232, 0.6861], ["H", "8f", 0.1206, 0.3138, 0.2081], ["H", "8f", 0.1389, 0.1209, 0.3796], ["Br", "8f", 0.1366, 0.3448, 0.9538], ["Br", "8f", 0.2065, 0.1065, 0.6649]], "relaxed_in": "r²SCAN+rVV10", "starting_structure": "a measured one from the Crystallography Open Database"}, "ground_state": {"method": "r²SCAN+rVV10", "program": "dft", "energy_above_hull_meV_per_atom": 190, "magnetic_order": "none"}, "notes_on_the_results": {"notes": ["The conduction band comes within 0.02 eV of its bottom at the zone-boundary point k = (0.5, 0.5, 0) too."], "on_the_method": {"known_error": "We have no test on crystals of molecules or on bands as narrow as its holes', whose masses depend strongly on the functional, and whose real carriers often hop as small polarons."}}, "run_times": {"this_property": ["r²SCAN+rVV10 single point with band energies, 6 runs (44 atoms, 20 k-points): from 7 s (bands at 31 k-points) to 1.8 min (bands at 260 k-points) on 16 vCPUs, summing to 5.3 min.", "BoltzTraP2, band interpolation and Boltzmann transport (44 atoms, 7 bands, 480 irreducible k-points): 4 s on 4 vCPUs (Intel Xeon).", "Together these used 85 vCPU-minutes."]}}